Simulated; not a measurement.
{"formula": "MnFeBr6", "space_group": "C2/c", "property": "relaxed structure and formation energy", "method": {"name": "r²SCAN+U+rVV10 (U = 1.7 eV on Mn and 2.5 eV on Fe)", "program": "dft", "known_error": "On oxides and halides with a U in our tests, it missed measured formation enthalpies by 0.03 eV per atom and volumes by 2% on average. Its competing phases and elements may have used any of our builds. Put on one zero, their energies agreed within 0.13 meV per atom in nine of ten, but about one magnetic run in fifty ended in another state."}, "notes": ["A learned potential took the relaxation's first steps, and DFT finished it. No distortion of lower symmetry was looked for, except any that an order of spins or orbitals brings, so the crystal may be unstable against one.", "The hull is built from a list of measured and predicted phases of these elements, in the same method. Most of those were relaxed by a learned potential and then loosely by DFT, which in a few left the potential's cell as it was.", "The energies of the metals with a U, and of O₂, F₂ and Cl₂, each have a shift that is fitted to measured formation enthalpies.", "A label such as Br1 counts that element's sites, in the structure's order.", "Through its 6 Br, Mn shares edges with 3 Fe. Through its 6 Br, Fe shares edges with 3 Mn.", "The formation energy is relative to Mn's fitted energy, Fe's fitted energy and solid Br₂.", "Our list of phases has no other structure of this formula, so none was compared.", "In our tests on five chlorides and bromides, the gap in r²SCAN with a U was up to 1.5 eV too narrow.", "r²SCAN+U+rVV10 can choose the wrong magnetic order, or give one to a crystal that really has none."], "caution": "Some of these results are doubtful; see the notes after them.", "values": {"formation_energy_eV_per_atom": -0.764, "energy_above_hull_meV_per_atom": 37, "band_gap_eV": 0.5, "gap_is_direct": false, "least_direct_gap_eV": 0.51, "density_g_per_cm3": 4.43, "volume_Å3_per_atom": 27.67, "magnetic_order": "antiferromagnetic", "kind_of_order_is_decided_in_this_method": true, "net_moment_μB_per_formula_unit": 0.0, "dimensions_of_bonding": 2, "is_polar": false, "nearest_neighbours_Å": {"Fe–Br": 2.46, "Mn–Br": 2.49}, "neighbours": {"Mn": "6 Br (2 at 2.49, 2 at 2.50 and 2 at 2.73 Å) [MnBr₆ octahedron, angles 86 to 94°]", "Fe": "6 Br (2 at 2.46, 2 at 2.59 and 2 at 2.61 Å) [FeBr₆ octahedron, angles 83 to 98°]", "Br1": "1 Mn at 2.49 Å and 1 Fe at 2.59 Å (Mn–Br–Fe 95°)", "Br2": "1 Fe at 2.46 Å and 1 Mn at 2.73 Å (Fe–Br–Mn 92°)", "Br3": "1 Mn at 2.50 Å and 1 Fe at 2.61 Å (Mn–Br–Fe 94°)"}, "shortest_distances_of_other_pairs_Å": {"Mn–Fe": 3.72}, "lowest_mixture_of_other_formulas": [{"formula": "FeBr3", "space_group": "R-3", "share_of_atoms": 0.5, "formation_energy_eV_per_atom": -0.658, "structure_is_from": "the Materials Project"}, {"formula": "MnBr2", "space_group": "P-3m1", "share_of_atoms": 0.375, "formation_energy_eV_per_atom": -1.259, "structure_is_from": "the Materials Project"}, {"formula": "Br2", "share_of_atoms": 0.125}], "energy_above_that_mixture_meV_per_atom": 37}, "structure": {"cell": {"a": 6.601, "b": 10.952, "c": 12.263, "beta": 92.88}, "sites": [["Mn", "4e", 0, 0.1691, 0.25], ["Fe", "4e", 0, 0.5119, 0.25], ["Br", "8f", 0.146, 0.3342, 0.369], ["Br", "8f", 0.1708, 0.3412, 0.8752], ["Br", "8f", 0.1781, 0.0106, 0.3655]], "relaxed_in": "r²SCAN+U+rVV10 (U = 1.7 eV on Mn and 2.5 eV on Fe)", "before_relaxation": {"source": "a calculated one, made by putting other elements into a structure from the Materials Project or the Crystallography Open Database and relaxing it with the learned potential PET-OMat", "space_group": "P-31c", "cell": {"a": 6.545, "c": 14.124}, "sites": [["Mn", "2c", "1/3", "2/3", 0.25], ["Fe", "2a", 0, 0, 0.25], ["Br", "12i", 0.034, 0.342, 0.1465]]}}, "notes_on_the_results": {"notes": ["The crystal's relaxation began in space group P-31c with 16 atoms in the primitive cell, and didn't keep that symmetry.", "The strongest bonds, judged by their lengths, form layers, and the shortest contact between those is Br–Br at 3.76 Å.", "Occupations of the d shells' natural orbitals, out of 1 for each spin, with U = 2.5 eV on Fe and 1.7 eV on Mn: Mn, majority 1.00 × 3, 0.99, 0.73 and minority 0.22, 0.15, 0.05, 0.04 × 2; Fe, majority 1.00 × 5 and minority 0.39, 0.36, 0.10, 0.07 × 2.", "The electrons with a U may settle in several states, and this is the lowest that a search found in this cell.", "The band gap is indirect, from Γ to a point near k = (0.32, 0.51, 0.19). The least direct gap lies at a point near k = (0.25, 0.53, 0.25). Here k is in the reciprocal axes of the conventional cell."]}, "run_times": {"relaxation_and_ground_state": ["The learned potential PET-OMat, first guess at the structure, which DFT may not use (16 atoms): 9 s on 4 vCPUs (AMD EPYC).", "r²SCAN+U+rVV10 single point, 10 runs (16 atoms, spin-polarised): from 19 s (18 k-points, light settings) to 1.7 min (32 k-points) on 4 vCPUs (Intel Xeon), summing to 8.6 min.", "r²SCAN+U+rVV10 single point, 63 runs (spin-polarised): from 6 s (16 atoms, 75 k-points, light settings) to 86 s (32 atoms, 54 k-points, light settings) on 16 vCPUs, summing to 27 min.", "r²SCAN+U+rVV10 search for the lowest filling of the orbitals, 3 runs (16 atoms, spin-polarised, light settings): from 34 s (9 k-points) to 7.7 min (12 k-points) on 4 vCPUs (Intel Xeon), summing to 9.2 min.", "r²SCAN+U+rVV10 relaxation, 20 runs (spin-polarised): from 26 s (16 atoms, 108 k-points, 6 steps) to 6.0 min (32 atoms, 128 k-points, 5 steps) on 16 vCPUs, summing to 38 min.", "r²SCAN+U+rVV10 single point, 2 runs (spin-polarised, light settings): 47 s (16 atoms, 75 k-points) and 1.8 min (32 atoms, 54 k-points) on 16 vCPUs (Intel Xeon).", "r²SCAN+U+rVV10 single point with band energies, 2 runs (16 atoms, 108 k-points, spin-polarised): 33 s (bands at 59 k-points) and 73 s (bands at 78 k-points) on 16 vCPUs.", "Together these used 20 vCPU-hours."]}}